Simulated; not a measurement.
{"formula": "Pd4Cu3Au2", "space_group": "C2/m", "property": "plasma frequency and Fermi velocity", "method": {"name": "r²SCAN", "program": "The DFT code and BoltzTraP2 26.3.1", "known_error": "In our tests on 28 metals, its plasma frequencies missed the measured ones by 13% in the median and were mostly too high, most of all in the magnets Fe and FeSn, at 1.7 and 2.6 times the measured."}, "notes": ["BoltzTraP2 interpolated the bands from 3494 irreducible k-points. The sums over the Fermi surface are at 300 K, without spin–orbit coupling. The plasma frequency is Drude's, unscreened. All electrons are taken to have one mean free path λ, which isn't calculated. Correlations that make electrons heavier are left out."], "structure": {"cell": {"a": 8.652, "b": 3.934, "c": 8.12, "beta": 109.9}, "sites": [["Pd", "4i", 0.0155, 0, 0.3425], ["Pd", "4i", 0.3381, 0, 0.1124], ["Cu", "2a", 0, 0, 0], ["Cu", "4i", 0.3418, 0, 0.4427], ["Au", "4i", 0.3232, 0, 0.7673]], "relaxed_in": "r²SCAN", "starting_structure": "a calculated one from the Alexandria database"}, "values": {"plasma_frequency_eV": 4.96, "rms_fermi_velocity_1e5_m_per_s": 4.99, "resistivity_times_mean_free_path_1e-16_ohm_m2": 12.4, "lowest_plasma_frequency_eV": 4.64, "highest_plasma_frequency_eV": 5.42, "resistivity_times_mean_free_path_along_best_axis_1e-16_ohm_m2": 11.2, "resistivity_times_mean_free_path_along_worst_axis_1e-16_ohm_m2": 14.1}, "ground_state": {"method": "r²SCAN", "program": "dft", "energy_above_hull_meV_per_atom": 23, "magnetic_order": "none"}, "notes_on_the_results": {"notes": ["The plasma frequency is 5.42 eV at 5° from [10−1], 4.79 along b and 4.64 at 9° from [101], with a root mean square of 4.96. On their own k-mesh, these sums have 0.55 states per eV and atom at the Fermi level.", "The resistivity times λ is 11.2 × 10⁻¹⁶ Ω m² at 5° from [10−1], 12.1 along b and 14.1 along [101], with a harmonic mean of 12.4."]}, "run_times": {"this_property": ["r²SCAN single point with band energies, 11 runs (9 atoms, 400 k-points): from 15 s (bands at 164 k-points) to 28 s (bands at 874 k-points) on 16 vCPUs (AMD EPYC), summing to 3.6 min.", "BoltzTraP2, band interpolation and Boltzmann transport, 3 runs (9 atoms, 6 bands): from 14 s (164 irreducible k-points) to 22 s (1,214 irreducible k-points) on 4 vCPUs (AMD EPYC), summing to 52 s.", "BoltzTraP2, band interpolation and Boltzmann transport (9 atoms, 6 bands, 3,494 irreducible k-points): 40 s on 32 vCPUs (AMD EPYC).", "Together these used 82 vCPU-minutes."]}}